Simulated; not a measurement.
{"material": "amorphous Ge₂₂Sb₉Te₄₅Se₂₄", "nominal_atomic_percent": {"Ge": 22.0, "Sb": 9.0, "Se": 24.0, "Te": 45.0}, "how_its_cells_were_made": "A learned potential (a NEP) cooled 6 melts of about 99 atoms (starting temperature 1200 K) at 0.7 K/ps, under 0.3 GPa, and another, PET-MAD, annealed them. VASP, in r²SCAN+rVV10 without spin, then relaxed each glass's atoms and volume at 0 K. The melts were cooled under a load, which was chosen to bring six trial glasses near their measured densities. So fast a quench leaves more disorder than a real glass has, and the composition may really crystallise or unmix.", "cell": "Number 4 of 6. One cell's values scatter about the glass's.", "atoms_in_the_cell": {"Ge": 22, "Sb": 10, "Se": 24, "Te": 45}, "structure": {"method": "A learned potential's quench, last relaxed in r²SCAN+rVV10 by our DFT code.", "cubic_cell_side_angstrom": 14.937, "positions_angstrom": {"Ge": [[5.5, 1.99, 14.11], [12.56, 3.99, 14.67], [6.29, 2.66, 4.93], [6.38, 6.19, 12.95], [9.36, 2.27, 14.83], [9.47, 10.1, 4.56], [13.67, 9.38, 3.11], [13.08, 10.58, 6.75], [3.76, 8.69, 12.34], [11.14, 10.84, 13.08], [10.85, 13.82, 11.51], [1.96, 2.74, 13.0], [13.06, 12.93, 5.86], [8.84, 5.97, 10.43], [7.33, 8.16, 8.75], [13.57, 3.08, 11.95], [11.03, 13.29, 8.95], [11.05, 0.2, 3.21], [1.11, 8.15, 6.05], [4.57, 6.98, 1.18], [6.97, 0.36, 7.64], [0.53, 0.74, 10.05]], "Sb": [[14.53, 5.22, 4.39], [0.57, 12.38, 3.14], [2.75, 11.51, 9.6], [14.75, 1.69, 6.26], [9.68, 1.23, 5.34], [3.41, 10.99, 0.91], [10.52, 7.99, 0.67], [7.28, 9.76, 1.46], [14.16, 8.08, 13.28], [7.43, 1.96, 11.06]], "Se": [[1.49, 0.51, 12.22], [0.95, 8.31, 3.68], [0.42, 10.1, 7.27], [8.81, 5.83, 12.76], [11.64, 8.51, 12.64], [12.19, 14.64, 7.26], [8.21, 14.84, 9.63], [6.77, 6.67, 0.43], [10.57, 4.05, 1.02], [6.11, 8.65, 12.3], [12.17, 4.96, 12.49], [7.22, 3.24, 0.26], [13.14, 1.81, 13.92], [1.3, 2.87, 0.41], [8.13, 14.08, 5.89], [13.16, 1.57, 10.15], [12.84, 7.43, 1.66], [8.98, 8.13, 2.9], [6.43, 0.3, 12.75], [8.13, 2.19, 3.48], [3.24, 10.97, 12.43], [0.68, 4.25, 11.73], [9.52, 8.11, 9.71], [6.67, 5.94, 9.41]], "Te": [[9.96, 1.95, 12.3], [7.36, 2.92, 7.3], [7.57, 8.37, 6.05], [3.35, 12.86, 2.97], [10.47, 10.82, 0.68], [7.42, 11.7, 3.5], [4.32, 3.82, 12.67], [0.31, 13.16, 9.4], [14.93, 6.07, 7.08], [3.35, 11.23, 6.55], [2.33, 7.58, 10.42], [1.48, 3.08, 4.47], [3.96, 5.31, 6.68], [14.82, 14.22, 1.13], [8.94, 5.89, 5.66], [2.76, 7.24, 14.27], [3.94, 0.76, 0.8], [13.02, 12.37, 12.3], [9.55, 11.86, 7.32], [0.67, 13.74, 5.63], [4.93, 8.92, 2.89], [11.71, 10.64, 8.95], [4.44, 14.79, 7.73], [1.7, 2.25, 8.28], [11.16, 5.77, 7.28], [4.48, 0.92, 4.81], [6.11, 11.21, 6.85], [9.14, 11.69, 11.71], [13.24, 1.62, 3.12], [12.23, 3.6, 5.06], [3.66, 8.22, 6.63], [11.85, 12.64, 3.58], [5.75, 12.19, 14.68], [1.15, 12.44, 14.3], [0.09, 9.12, 10.81], [6.06, 10.35, 9.54], [10.43, 4.13, 9.44], [14.8, 4.95, 0.77], [6.16, 14.21, 1.57], [3.73, 4.73, 2.27], [14.54, 10.24, 0.21], [5.48, 5.22, 4.43], [12.14, 8.66, 5.31], [4.64, 13.42, 10.27], [10.07, 14.83, 0.78]]}}, "density": {"method": "The volume that VASP's r²SCAN+rVV10 gave after the learned potential's quench.", "known_error": "It was about 4% under the measured density in 32 chalcogenide glasses and films.", "g_per_cm3": 5.21}, "thermal_conductivity": {"method": "Calculated by the harmonic theory of Allen and Feldman, in r²SCAN+rVV10 without spin, by our plane-wave PAW DFT code. That relaxed the cell's atoms again at its volume, to 0.003 eV/Å, and found its force constants by perturbation theory, at 300 eV and Γ. They were interpolated to 4×4×4 wavevectors, with the long-ranged forces of the Born charges. A mode's diffusivity sums its couplings to the others by the heat flux, and we gave that sum's delta function a Gaussian's standard deviation of 0.31 meV, which is four spacings of the lower half of the modes. The modes have Bose–Einstein statistics, and the structure is frozen at every temperature. Anharmonicity, the long free paths of sound waves, any electrons' heat and a film's interfaces are left out.", "known_error": "It usually reads low, and it failed its check on changes. For about 35 chalcogenide glasses and films at room temperature, it gave a median of about 0.75 of the measured value, and 0.6 to 1.15 for eight in ten. Most bulk selenides read about 0.7, as did Ge₂Sb₂Te₅, the best-measured film, while one laboratory's films and two Te-rich glasses mostly read high. It followed the changes among bulk Ge–Ga–Se glasses, but among like tellurides it did worse than assuming none. Other temperatures are unchecked, and many such glasses soften or crystallise below 600 K.", "at_300_k_w_per_m_k": 0.133, "along_x_y_and_z_at_300_k_w_per_m_k": [0.146, 0.119, 0.134], "by_temperature_w_per_m_k": {"100 K": 0.125, "150 K": 0.13, "200 K": 0.132, "250 K": 0.133, "300 K": 0.133, "400 K": 0.134, "500 K": 0.134, "600 K": 0.134}}, "dielectric_response": {"method": "Perturbation theory in r²SCAN+rVV10 by our DFT code, on one shifted k-point, with the ions' part from the harmonic modes at Γ. One soft mode can dominate that part in a cell.", "known_error": "These weren't checked against measurements, and defect levels in a quenched cell's gap can inflate them. In 99 chalcogenide cells the electronic constant was a median 6% above that of a method in VASP, and the static one 9%. In this cell, the program warned that the k-points may be too few for this response.", "electronic_dielectric_constant": 13.2, "static_dielectric_constant": 25.5, "mean_born_charges_e": {"Ge": 2.41, "Sb": 2.85, "Se": -1.99, "Te": -0.75}}, "run_times": ["r²SCAN+rVV10 relaxation, perturbation theory with a field and Allen–Feldman sums in our DFT code (101 atoms): 3,652 s on 16 vCPUs (AMD EPYC)."]}